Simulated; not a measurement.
{"formula": "CaLa3Zn4", "space_group": "P4/mmm", "property": "magnetic moments under pressure", "method": {"name": "r²SCAN, from cells of slightly less and more volume with the shape and atoms relaxed, at 0 K", "program": "dft", "known_error": "In our tests of r²SCAN on three strongly magnetic metals, the net moment's fall with pressure was within 12% of the measured one in two of them, but three times too small in YFe₂, and in 29 crystals whose d ln m/d ln V was 1 or more, another meta-GGA found no magnetic order in half, and typically differed by a factor of two in the rest."}, "caution": "The crystal's structure or ground state is in some doubt; see the notes after the results.", "values": {"log_moment_slope_with_log_volume": 1.47, "hydrostatic_bulk_modulus_GPa": 46.0}, "structure": {"cell": {"a": 5.285, "c": 7.459}, "sites": [["Ca", "1a", 0, 0, 0], ["La", "1b", 0, 0, 0.5], ["La", "1c", 0.5, 0.5, 0], ["La", "1d", 0.5, 0.5, 0.5], ["Zn", "4i", 0, 0.5, 0.2451]], "relaxed_in": "r²SCAN", "starting_structure": "a calculated one from the Alexandria database"}, "ground_state": {"method": "r²SCAN", "program": "dft", "energy_above_hull_meV_per_atom": 11, "magnetic_order": "ferromagnetic", "kind_of_order_is_decided_in_this_method": false}, "notes_on_the_results": {"notes": ["With 2% less and more volume (steps of 0.02 in ln V), and the shape and atoms relaxed, in the same magnetic order, the pressure changes by +0.95 and −0.88 GPa, which is a bulk modulus of 46.0 GPa. Each 1% of volume changes a by 0.34% and c by 0.33%.", "The integral of the spin density's size, which is 0.08 μB per atom, changes by −3.27% when squeezed and by +2.61% when stretched, so d ln m/d ln V is 1.47. The net moment changes by −0.005 and +0.007 μB per formula unit.", "The remaining notes are on the crystal's structure and ground state.", "The magnetic order is undecided, since a rougher run with opposed spins, which are slight within the atomic spheres, ended near or below parallel spins and wasn't followed up. DFT often gives a metal weak moments that the real one lacks, so this one's may not be real."]}, "run_times": {"this_property": ["r²SCAN relaxation in a fixed cell, 5 runs (8 atoms, 490 k-points, spin-polarised): from 18 s (1 step) to 35 s (3 steps) on 16 vCPUs, summing to 2.1 min."]}}